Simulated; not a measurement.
{"material": "P-3m1 Ag₂F(10-10) on P6₃/mmc Nb₂GaC(10-10)", "family": "joints between two conductors", "design": {"substrate": "Nb2GaC", "film": "Ag2F", "fit": 1}, "method": "One abrupt interface between two stoichiometric slabs in vacuum, at 0 K, with the film strained to the substrate. Indices are on the axes of each space group's standard setting. Each crystal was relaxed beforehand in r²SCAN+rVV10 in VASP. The learned potential PET-MAD ranked its faces and endings, and with D3 chose the arrangement, and but for magnetic metals and some other magnets set the film's thinning and inner displacements and each slab's far face, which DFT holds as they are. r²SCAN+rVV10 in our DFT code (PAW, 480 eV, dipole correction) relaxed up to 6 Å on each side of the interface, and the same atoms of each slab alone, for up to three pairs of endings. The values are those of the pair with the highest work of separation less the cost of its two cuts, which is the potential's less what the bare slabs gain in DFT.", "check_against_measurements": {"summary": "The works were compared with published values for 30 pairs. The 6 pairs of solid elements, whose values rest on estimated surface energies, were 0.27 J/m² off (root mean square), but the 24 of a metal on a carbide, nitride or boride, mostly measured as liquid drops and then raised by 28% (the median by which the solid metals' calculated surface energies exceed their liquids' measured surface tensions), were 1.3 J/m² too high on average, and their differences hardly beat predicting none (1.15 against 1.26 J/m²). The work functions of 41 faces, nearly all of elements, were 0.31 eV off, and 0.11 eV too low on average. Works between other compounds, and the distance, are unchecked. About a fifth of the library was added after this comparison: most of its magnets, ordered alloys and semimetals, every crystal of over 24 atoms, and those with Pr, Nd or a noble gas.", "properties": {"work of separation": {"bar": "missed, with an error in a change of 1.18 J/m², against a bar of 0.45 and 1.44 for predicting no change", "least_change_taken_as_resolved": "1.45 J/m²"}, "contact potential": {"bar": "missed, with an error in a change of 0.41 eV, against a bar of 0.30 and 0.82 for predicting no change", "least_change_taken_as_resolved": "0.45 eV"}}}, "warnings": ["Nothing tests how far the two crystals would react in time, or whether this interface could be grown. Other faces, endings or oxygen contents can give very different values."], "caution": "Some of these results are doubtful; see the notes after them.", "substrate": {"formula": "Nb2GaC", "space_group": "P6_3/mmc", "lattice_lengths_A": [3.126, 3.126, 13.54], "face": "(10-10)", "cells_in_the_ending": 1, "outer_planes_before_relaxing": "Ga, Nb₂ at 0.9 Å, C₂ at 1.8 Å, Nb₂Ga at 2.7 Å", "on_the_relaxed_bare_face": "each element's outermost atom lies at a depth of 0.0 Å for Ga, 0.9 Å for Nb and 1.5 Å for C", "bare_work_function_eV": 4.13}, "film": {"formula": "Ag2F", "space_group": "P-3m1", "lattice_lengths_A": [2.97, 2.97, 5.714], "face": "(10-10)", "cells_in_the_ending": 1, "outer_planes_before_relaxing": "Ag, F at 0.9 Å, Ag at 1.7 Å, Ag at 2.6 Å", "on_the_relaxed_bare_face": "each element's outermost atom lies at a depth of 0.0 Å for F and 0.2 Å for Ag", "note": "The lattice lengths are the unstrained crystal's, and the bare levels the strained film's.", "bare_work_function_eV": 5.03}, "fit": "5 cells of Ag₂F(10-10) on 2 of Nb₂GaC(10-10), with [1-21-3] along [1-210], in 84.7 Å² and 155 atoms; the film is strained by +3.1% and −3.3% in the plane and +0.6% along its normal", "values": {"work_of_separation_J_per_m2": 1.8, "shortest_distance_across_A": 2.0, "contact_potential_eV": 0.9}, "standard_errors": {}, "definitions": {"work_of_separation_J_per_m2": "The energy to part the interface into two relaxed slabs, with the film still strained.", "shortest_distance_across_A": "The shortest distance between an atom of the substrate and one of the film.", "contact_potential_eV": "The film's work function less the substrate's, on the bare faces that join."}, "search": ["the learned potential PET-MAD, with D3's dispersion, relaxed 32 placings, and has a work of separation of 2.07 J/m² for this one", "Nb₂GaC ends, before relaxing and in one cell of its face, in Ga, Nb₂ at 0.9 Å, C₂ at 1.8 Å, Nb₂Ga at 2.7 Å", "Ag₂F ends, before relaxing and in one cell of its face, in Ag, F at 0.9 Å, Ag at 1.7 Å, Ag at 2.6 Å"], "other_endings": [], "bonding": "shortest distance across 2.00 Å (F–Nb, the film's atom first); contacts within 1.17 times their covalent radii and 0.7 Å of both atoms' shortest: F–Nb 5.9 per nm² at 2.00–2.22 Å, Ag–C 1.2 per nm² at 2.32 Å, Ag–Ga 3.5 per nm² at 2.55–2.89 Å, Ag–Nb 10.6 per nm² at 2.75–3.38 Å", "structure": {"cell_A": [[6.252, 0.0, 0.0], [0.0, 13.54, 0.0], [0.0, 0.0, 40.32]], "symbols": "Ga Nb Nb C C Nb Nb Ga Nb Nb Ga C C Nb Nb Ga Nb Nb Ga C C Nb Nb Ga Nb Nb Ga C C Nb Nb Ga Nb Nb Ga C C Nb Nb Ga Ga Nb Nb C C Nb Nb Ga Nb Nb Ga C C Nb Nb Ga Nb Nb Ga C C Nb Nb Ga Nb Nb Ga C C Nb Nb Ga Nb Nb Ga C C Nb Nb Ga Ag F Ag Ag F Ag Ag F Ag Ag F Ag Ag F Ag Ag F Ag Ag F Ag Ag F Ag Ag F Ag Ag F Ag Ag F Ag Ag F Ag Ag F Ag Ag F Ag Ag F Ag Ag F Ag Ag F Ag Ag F Ag Ag F Ag Ag F Ag Ag F Ag Ag F Ag Ag F Ag Ag F Ag Ag F Ag", "substrate_atoms": 80, "positions_from_the_learned_potential_A": [[3.13, 10.15, 6.91], [1.56, 8.02, 7.81], [1.56, 12.28, 7.81], [3.13, 0.09, 8.35], [3.13, 6.66, 8.35], [1.56, 5.59, 9.38], [1.56, 1.17, 9.37], [1.56, 10.15, 9.51], [0.0, 7.97, 10.3], [0.0, 12.34, 10.31], [0.0, 3.39, 10.24], [1.56, 0.05, 11.2], [1.56, 6.72, 11.2], [3.13, 5.53, 12.1], [3.13, 1.24, 12.09], [3.12, 10.15, 12.07], [1.56, 8.0, 12.97], [1.56, 12.31, 12.97], [1.56, 3.38, 12.97], [3.13, 0.0, 13.88], [3.13, 6.77, 13.88], [1.56, 5.54, 14.78], [1.56, 1.23, 14.78], [1.56, 10.16, 14.78], [0.01, 7.98, 15.67], [0.0, 12.31, 15.65], [0.14, 3.39, 15.47], [1.56, 13.51, 16.57], [1.56, 6.79, 16.61], [3.13, 5.57, 17.51], [3.13, 1.2, 17.49], [3.09, 10.14, 17.39], [1.58, 7.99, 18.41], [1.56, 12.29, 18.33], [1.54, 3.36, 18.01], [0.03, 13.37, 19.33], [0.0, 6.93, 19.4], [1.53, 5.55, 19.98], [1.64, 1.01, 20.12], [5.94, 3.36, 19.77], [0.01, 10.15, 6.91], [4.69, 8.02, 7.81], [4.69, 12.28, 7.81], [6.25, 0.09, 8.35], [6.25, 6.66, 8.35], [4.69, 5.59, 9.38], [4.69, 1.17, 9.37], [4.69, 10.15, 9.51], [3.13, 7.97, 10.3], [3.13, 12.34, 10.31], [3.13, 3.39, 10.24], [4.69, 0.05, 11.2], [4.69, 6.72, 11.2], [6.25, 5.53, 12.1], [6.25, 1.24, 12.09], [6.25, 10.15, 12.07], [4.69, 8.0, 12.97], [4.69, 12.31, 12.97], [4.69, 3.38, 12.97], [6.25, 0.0, 13.88], [6.25, 6.77, 13.88], [4.69, 5.54, 14.78], [4.69, 1.23, 14.78], [4.69, 10.16, 14.78], [3.12, 7.98, 15.67], [3.13, 12.31, 15.65], [2.98, 3.39, 15.45], [4.69, 13.5, 16.57], [4.69, 6.82, 16.61], [0.0, 5.56, 17.53], [6.25, 1.2, 17.5], [0.05, 10.12, 17.47], [4.7, 8.0, 18.4], [4.71, 12.28, 18.34], [4.67, 3.39, 17.28], [3.14, 13.34, 19.27], [3.16, 6.86, 19.42], [4.73, 5.82, 20.39], [4.65, 0.96, 20.13], [3.35, 3.44, 19.74], [5.37, 5.5, 33.24], [4.42, 7.65, 33.41], [1.33, 4.28, 32.2], [5.2, 3.87, 30.92], [4.18, 6.13, 30.44], [2.19, 5.48, 29.36], [5.86, 5.15, 28.47], [4.96, 7.3, 27.62], [1.56, 4.17, 26.73], [5.19, 3.77, 25.99], [4.29, 6.06, 24.8], [2.44, 5.61, 23.17], [6.1, 5.06, 23.6], [4.34, 4.63, 22.1], [1.18, 3.45, 21.84], [0.37, 8.21, 33.24], [5.67, 10.35, 33.41], [2.58, 6.99, 32.2], [0.2, 6.57, 30.92], [5.43, 8.83, 30.44], [3.44, 8.18, 29.36], [0.86, 7.86, 28.47], [6.21, 10.01, 27.62], [2.83, 6.8, 26.66], [0.25, 6.49, 25.89], [5.58, 8.64, 24.88], [3.35, 8.18, 24.09], [0.73, 7.82, 23.17], [5.02, 7.07, 21.95], [2.7, 8.06, 21.35], [1.62, 10.92, 33.24], [0.66, 13.06, 33.41], [3.83, 9.7, 32.2], [1.45, 9.28, 30.92], [0.43, 11.54, 30.44], [4.69, 10.89, 29.36], [2.11, 10.56, 28.47], [1.2, 12.72, 27.62], [4.04, 9.44, 26.72], [1.46, 9.16, 25.86], [0.9, 11.21, 24.68], [4.82, 10.66, 23.88], [2.32, 10.45, 22.75], [0.13, 9.98, 22.15], [3.35, 10.36, 20.08], [2.87, 0.09, 33.24], [1.92, 2.23, 33.41], [5.08, 12.41, 32.2], [2.7, 11.99, 30.92], [1.68, 0.71, 30.44], [5.95, 0.06, 29.36], [3.36, 13.27, 28.47], [2.45, 1.89, 27.62], [5.28, 12.07, 26.92], [2.9, 11.78, 25.68], [2.07, 0.5, 24.59], [5.99, 13.19, 24.61], [3.68, 13.03, 23.1], [1.71, 13.05, 21.63], [5.44, 11.85, 21.29], [4.12, 2.79, 33.24], [3.17, 4.94, 33.41], [0.08, 1.57, 32.2], [3.95, 1.16, 30.92], [2.93, 3.42, 30.44], [0.94, 2.77, 29.36], [4.61, 2.44, 28.47], [3.7, 4.59, 27.62], [0.3, 1.34, 26.85], [3.99, 0.96, 25.93], [3.0, 3.52, 24.85], [0.92, 2.59, 24.44], [4.54, 2.47, 23.59], [3.2, 1.52, 21.65], [0.01, 0.95, 22.37]], "relaxed_positions_A": [[3.13, 10.15, 6.91], [1.56, 8.02, 7.81], [1.56, 12.28, 7.81], [3.13, 0.09, 8.35], [3.13, 6.66, 8.35], [1.56, 5.59, 9.38], [1.56, 1.17, 9.37], [1.56, 10.15, 9.51], [0.0, 7.97, 10.3], [0.0, 12.34, 10.31], [0.0, 3.39, 10.24], [1.56, 0.05, 11.2], [1.56, 6.72, 11.2], [3.13, 5.53, 12.1], [3.13, 1.24, 12.09], [3.12, 10.15, 12.07], [1.56, 8.0, 12.97], [1.56, 12.31, 12.97], [1.56, 3.38, 12.97], [3.13, 0.0, 13.88], [3.13, 6.77, 13.88], [1.56, 5.54, 14.78], [1.56, 1.23, 14.78], [1.56, 10.16, 14.78], [0.01, 8.0, 15.66], [0.0, 12.29, 15.64], [0.08, 3.39, 15.48], [1.57, 13.5, 16.56], [1.57, 6.81, 16.61], [3.13, 5.56, 17.52], [3.13, 1.18, 17.49], [3.1, 10.13, 17.42], [1.57, 8.01, 18.43], [1.55, 12.26, 18.32], [1.52, 3.35, 18.03], [0.01, 13.36, 19.29], [-0.01, 6.9, 19.37], [1.55, 5.5, 19.94], [1.63, 1.01, 20.12], [5.96, 3.32, 19.98], [0.01, 10.15, 6.91], [4.69, 8.02, 7.81], [4.69, 12.28, 7.81], [6.25, 0.09, 8.35], [6.25, 6.66, 8.35], [4.69, 5.59, 9.38], [4.69, 1.17, 9.37], [4.69, 10.15, 9.51], [3.13, 7.97, 10.3], [3.13, 12.34, 10.31], [3.13, 3.39, 10.24], [4.69, 0.05, 11.2], [4.69, 6.72, 11.2], [6.25, 5.53, 12.1], [6.25, 1.24, 12.09], [6.25, 10.15, 12.07], [4.69, 8.0, 12.97], [4.69, 12.31, 12.97], [4.69, 3.38, 12.97], [6.25, 0.0, 13.88], [6.25, 6.77, 13.88], [4.69, 5.54, 14.78], [4.69, 1.23, 14.78], [4.69, 10.16, 14.78], [3.13, 7.99, 15.66], [3.13, 12.3, 15.63], [3.04, 3.39, 15.49], [4.69, 13.47, 16.57], [4.69, 6.83, 16.6], [-0.01, 5.57, 17.5], [6.25, 1.17, 17.49], [0.03, 10.12, 17.51], [4.71, 8.02, 18.4], [4.71, 12.23, 18.34], [4.7, 3.37, 17.5], [3.13, 13.34, 19.23], [3.18, 6.87, 19.39], [4.73, 5.81, 20.42], [4.66, 0.93, 20.16], [3.34, 3.43, 19.86], [5.37, 5.56, 33.27], [4.41, 7.7, 33.44], [1.33, 4.34, 32.23], [5.2, 3.92, 30.96], [4.18, 6.18, 30.47], [2.19, 5.53, 29.39], [5.86, 5.2, 28.5], [4.95, 7.36, 27.65], [1.54, 4.22, 26.78], [5.2, 3.83, 26.02], [4.29, 6.07, 24.83], [2.49, 5.7, 23.13], [6.19, 5.08, 23.68], [4.43, 4.68, 22.18], [1.33, 3.46, 21.94], [0.37, 8.27, 33.27], [5.66, 10.41, 33.44], [2.58, 7.05, 32.23], [0.2, 6.63, 30.96], [5.43, 8.89, 30.47], [3.44, 8.24, 29.39], [0.86, 7.91, 28.5], [6.2, 10.06, 27.65], [2.82, 6.85, 26.71], [0.24, 6.56, 25.93], [5.57, 8.64, 24.95], [3.32, 8.21, 24.13], [0.73, 7.86, 23.19], [5.02, 7.09, 21.94], [2.7, 8.03, 21.34], [1.62, 10.97, 33.27], [0.66, 13.12, 33.44], [3.83, 9.75, 32.23], [1.45, 9.34, 30.96], [0.43, 11.6, 30.47], [4.69, 10.95, 29.39], [2.11, 10.62, 28.5], [1.2, 12.77, 27.65], [4.02, 9.5, 26.76], [1.45, 9.2, 25.89], [0.89, 11.23, 24.67], [4.78, 10.69, 23.99], [2.27, 10.43, 22.76], [0.01, 9.97, 22.22], [3.3, 10.38, 20.12], [2.87, 0.14, 33.27], [1.91, 2.28, 33.44], [5.08, 12.46, 32.23], [2.7, 12.04, 30.96], [1.68, 0.76, 30.47], [5.94, 0.11, 29.39], [3.36, 13.33, 28.5], [2.45, 1.94, 27.65], [5.25, 12.13, 26.95], [2.87, 11.84, 25.71], [2.06, 0.48, 24.6], [5.96, 13.24, 24.65], [3.69, 13.04, 23.1], [1.68, 12.99, 21.57], [5.4, 11.86, 21.31], [4.12, 2.85, 33.27], [3.16, 4.99, 33.44], [0.07, 1.63, 32.23], [3.95, 1.21, 30.96], [2.93, 3.47, 30.47], [0.94, 2.82, 29.39], [4.61, 2.5, 28.5], [3.7, 4.65, 27.65], [0.27, 1.38, 26.9], [3.97, 1.01, 25.96], [3.0, 3.47, 24.98], [0.91, 2.57, 24.5], [4.54, 2.5, 23.63], [3.16, 1.45, 21.67], [0.02, 0.98, 22.39]], "largest_force_eV_per_A": 0.063}, "notes_on_the_results": {"warnings": ["The joined cell has rearranged, moving an atom of Ga in Nb₂GaC by 1.3 Å and an atom of Ag in Ag₂F by 1.9 Å, and another search could end elsewhere.", "The crystals have begun to react or mix, and the values include that. These atoms have lost at least half of their shortest bonds to their own crystal, and are bonded to the other: 2 Ag of Ag₂F (from F to Ga) and 1 Ag of Ag₂F (from F to C).", "In the joined cell, through much of the slab of Ag₂F, some distances between neighbours have changed by about 0.4 Å beyond any strain, so it may no longer have the structure that is named."]}, "run_times": ["structure search with the learned potential PET-MAD and D3 (155 atoms): 409 s on 16 vCPUs (AMD EPYC).", "r²SCAN+rVV10 relaxation of a slab in our DFT code, 3 runs (75 to 155 atoms): 133 to 1,172 s each on 16 vCPUs (Intel Xeon).", "r²SCAN+rVV10 single point of a slab in our DFT code (155 atoms): 404 s on 60 vCPUs (Intel Xeon).", "r²SCAN+rVV10 single point of a slab in our DFT code, 2 runs (75 to 80 atoms): 124 to 178 s each on 16 vCPUs (Intel Xeon)."]}